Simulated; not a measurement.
{"formula": "Co3Ni4Ir", "space_group": "C2/m", "property": "orbital make-up of the electronic states", "method": {"name": "r²SCAN, with Löwdin's projections of the states", "program": "our DFT code", "known_error": "In our tests on 61 crystals, our DFT code and VASP agreed within 0.05 eV on a centre and 1 point on a share nine times in ten, but another choice of orbitals often changes a share by 10 to 60% of itself, and typically moves a centre by 0.1 eV, or by 0.3 for an early metal's d and 0.7 for a metal's p."}, "notes": ["Our DFT code projects the states on free atoms' orbitals, made orthogonal by Löwdin's method, and our own script averages over energy, so counts and shares are approximate.", "A shell's centre is the mean energy of the middle 80% of its filled states, over all its element's atoms, and its marks are the means around their 10% and 90% points. Its count includes its share of the bonds, so a formally empty shell has one too.", "Energies are from the Fermi level, and states are counted down to −12 eV. A shell may have gaps between its marks, so its centre is a mean and needn't be a level. Weight in a distant band can pull a mark far out, and the centre too.", "Densities of states are of both spins, and are converged to about 5%, except beside narrow peaks and in dips. Those at the Fermi level are averaged over about 0.1 eV, so beside a steep edge they take in its tail.", "The rest of the states lies in shells that aren't named, such as most elements' outer s, or in no orbital, as between the atoms. Most metals' empty p shells aren't projected on, so their neighbours' counts and shares take in part of that weight.", "These states are calculated without spin–orbit coupling, which would split Ir 5d.", "The remaining notes are on the crystal's structure and ground state.", "r²SCAN puts the magnetic metals Cr, Fe and Co too low in energy beside many of their compounds, so one that has been made can seem unstable, most of all where that element is among its competing phases.", "r²SCAN can give a metal moments that are too large, or that the real one lacks, and can choose the wrong order."], "structure": {"cell": {"a": 16.95, "b": 2.531, "c": 4.319, "beta": 104.58}, "sites": [["Co", "2a", 0, 0, 0], ["Co", "4i", 0.25, 0, 0.249], ["Ni", "4i", 0.1283, 0, 0.4626], ["Ni", "4i", 0.3723, 0, 0.0317], ["Ir", "2d", 0, 0.5, 0.5]], "relaxed_in": "r²SCAN", "starting_structure": "a calculated one from the Alexandria database"}, "values": {"filled_shells": {"Co 3d": {"electrons_per_atom": 7.7, "centre_eV": -2.87, "lower_mark_eV": -5.0, "upper_mark_eV": -0.8}, "Ni 3d": {"electrons_per_atom": 8.8, "centre_eV": -2.35, "lower_mark_eV": -4.4, "upper_mark_eV": -0.8}, "Ir 5d": {"electrons_per_atom": 8.0, "centre_eV": -3.9, "lower_mark_eV": -6.3, "upper_mark_eV": -0.8}}, "states_at_the_fermi_level_per_eV_per_atom": 0.98, "mean_states_per_eV_per_atom_in_ranges_from_the_fermi_level": {"−1.5 to 0 eV": 1.43, "−0.3 to 0 eV": 1.03, "0 to 0.3 eV": 0.91, "0 to 1.5 eV": 0.92}, "shares_at_the_fermi_level_percent": {"Ni 3d": 46, "Co 3d": 35, "Ir 5d": 10, "the rest": 9}, "states_at_the_fermi_level_per_eV_per_atom_of_its_element": {"Co 3d": 0.92, "Ni 3d": 0.89, "Ir 5d": 0.8}}, "ground_state": {"method": "r²SCAN", "program": "our DFT code", "energy_above_hull_meV_per_atom": 57, "magnetic_order": "ferromagnetic"}, "notes_on_the_results": {"notes": ["Within 1.5 eV of the Fermi level the density of states, per eV and atom and averaged over about 0.1 eV, is highest (2.41) at −1.40 eV. Within 1.5 eV of the Fermi level it is lowest (0.38) at the upper end of that range."]}, "run_times": {"this_property": ["Our DFT code, r²SCAN single point with density of states (8 atoms, 1,764 k-points, 10,816-point k-mesh for the density of states, spin-polarised): 6.0 min on 16 vCPUs (Intel Xeon)."]}}